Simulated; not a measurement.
{"material": "amorphous Sb₅₆Te₂₉Se₁₅", "family": "selector and phase-change alloys", "design": {"base": "Sb", "second": "Te", "second_percent": 29, "third": "Se", "third_percent": 15, "fourth": null, "fourth_percent": 0}, "nominal_atomic_percent": {"Sb": 56.0, "Se": 15.0, "Te": 29.0}, "method": "One cell of this glass, which learned potentials quenched from the melt and DFT then relaxed. One cell's values scatter about the glass's. The melts were cooled under a load, which was chosen to bring six trial glasses near their measured densities. So fast a quench leaves more disorder than a real glass has, and the composition may really crystallise or unmix. VASP then calculated the cells in r²SCAN+rVV10 at one k-point, without spin. A cell counts as relaxed if no force is over 0.15 eV/Å. A learned potential proposes how the ions follow a strain or a field, and directions in which it slides are pinned. That can leave one cell's modulus a fifth too high. The moduli are Voigt's averages, an upper bound. Neighbours are counted within 0.4 Å of the sum of their covalent radii but not across four-membered rings, and their means are over the atoms. The mean bond length averages each kind of bond's median. The formation energy is from the elements' crystals and molecules, whose runs had their own cutoff and k-meshes, with no correction. The electrons' responses are plain r²SCAN's. The spectrum is of independent electrons on a finer mesh, with the empty bands raised by HSE06's shift. Tauc's line is fitted where α is 100,000 to 400,000 per cm. The index is at 1550 nm, from that spectrum alone. The index leaves out the defects' absorption, below the Tauc gap or under 0.25 eV in r²SCAN. A nearly gapless cell's index can be a fifth from the others'.", "check_against_measurements": {"summary": "Against measurements on chalcogenide films and glasses, this method's mean error, and its root-mean-square error in a change, were: density 3% low and 4% (32 cases, and 1 with no value); Young's modulus 14% low and 20% (32 cases); index 7% high and 11% (18 cases); dielectric constant κ 4% high and 24% (8 cases, and 2 with no value); Tauc gap 22% low and 29% (27 cases). Over amorphous materials of all sorts, they were 1% high and 2% for 50 bond lengths, and 1% high and 13% for 53 coordination numbers. Between like materials the Tauc gap did no better than predicting no change. There were too few cases to judge dielectric constant κ. No formation energy or thermal conductivity was compared.", "properties": {"density": {"bar": "met", "least_change_taken_as_resolved": "10%"}, "Young's modulus": {"bar": "missed, with an error in a change of 20%, against a bar of 13% and 44% for predicting no change", "least_change_taken_as_resolved": "22%"}, "refractive index": {"bar": "missed, with an error in a change of 11%, against a bar of 3.5% and 22% for predicting no change", "least_change_taken_as_resolved": "13%"}, "mean bond length": {"bar": "missed, with an error in a change of 2.7% among films, against a bar of 2% and 22% for predicting no change", "least_change_taken_as_resolved": "4%"}, "mean coordination number": {"bar": "missed, with an error in a change of 13% (15% among films), against a bar of 10% and 69% for predicting no change", "least_change_taken_as_resolved": "17%"}}, "failed": {"Tauc gap, between like materials": "an error in a change of 29%, against a bar of 9% and 24% for predicting no change"}}, "atoms_in_the_cell": {"Sb": 56, "Se": 15, "Te": 29}, "density_g_per_cm3": 5.904, "youngs_modulus_gpa": 25.168, "mean_coordination": 2.7, "mean_bond_length_angstrom": 2.841, "formation_energy_ev_per_atom": -0.003, "refractive_index": 5.21, "tauc_gap_ev": 0.498, "bulk_modulus_gpa": 21.627, "shear_modulus_gpa": 9.635, "hse06_gap_between_levels_at_gamma_ev": 0.71, "failures": ["It gave no response to a field. The electrons didn't reach self-consistency."], "structure_from_the_learned_potential": {"cubic_cell_side_angstrom": 14.68, "positions_angstrom": {"Sb": [[7.253, 12.132, 7.417], [5.427, 12.043, 4.744], [5.693, 10.526, 11.82], [1.066, 13.681, 8.923], [11.485, 12.779, 13.201], [4.326, 3.471, 3.522], [11.585, 10.204, 3.423], [0.857, 8.542, 3.426], [13.918, 11.234, 2.076], [11.92, 8.879, 14.022], [14.004, 6.501, 1.531], [0.497, 1.32, 7.224], [12.708, 5.138, 7.653], [11.801, 12.776, 5.305], [4.458, 10.043, 1.295], [1.314, 4.792, 2.748], [12.878, 8.953, 8.318], [1.975, 12.91, 12.459], [8.049, 0.238, 7.305], [5.255, 5.878, 13.113], [0.265, 2.232, 1.923], [9.022, 5.481, 6.994], [10.473, 0.005, 8.921], [4.122, 7.292, 2.173], [3.604, 13.973, 1.747], [2.305, 1.097, 3.611], [1.658, 2.07, 14.074], [6.204, 14.292, 3.042], [7.761, 12.334, 14.664], [8.461, 11.105, 9.841], [1.485, 4.73, 11.758], [8.072, 8.186, 4.148], [4.629, 12.617, 13.537], [8.575, 4.904, 10.7], [10.417, 14.608, 2.017], [1.984, 7.477, 10.43], [13.551, 10.272, 10.817], [8.144, 8.506, 8.516], [13.121, 13.928, 2.975], [5.778, 0.318, 12.256], [2.379, 10.473, 7.01], [2.126, 7.756, 5.86], [2.313, 4.874, 7.063], [13.461, 1.622, 12.163], [10.158, 8.1, 2.068], [5.2, 13.039, 9.199], [4.93, 5.074, 5.798], [8.779, 2.51, 4.354], [12.507, 5.446, 11.724], [10.85, 4.233, 0.779], [11.812, 6.11, 3.363], [9.84, 2.045, 13.739], [3.824, 8.396, 12.592], [5.96, 4.134, 1.209], [13.105, 8.274, 4.906], [4.829, 7.826, 4.893]], "Se": [[12.286, 0.487, 14.337], [7.994, 2.616, 1.785], [11.117, 2.727, 11.515], [6.375, 0.701, 9.36], [0.075, 7.181, 8.285], [11.309, 6.482, 9.534], [7.514, 9.963, 13.645], [10.236, 11.813, 0.708], [10.992, 10.036, 11.866], [13.581, 11.398, 14.141], [5.838, 1.616, 4.727], [0.99, 14.185, 14.485], [13.306, 4.3, 14.55], [10.604, 3.452, 7.11], [8.195, 5.071, 4.531]], "Te": [[2.552, 0.524, 10.836], [3.476, 13.59, 7.025], [13.321, 13.879, 10.776], [2.927, 11.3, 3.338], [0.149, 4.06, 5.253], [9.215, 13.595, 4.431], [0.84, 13.839, 4.993], [6.994, 4.133, 8.427], [14.172, 7.923, 12.385], [10.935, 11.887, 8.73], [2.409, 5.419, 14.375], [6.804, 6.922, 1.238], [12.137, 0.574, 6.731], [2.113, 10.451, 9.85], [4.399, 1.566, 0.07], [14.29, 11.13, 6.831], [10.37, 6.443, 13.295], [7.233, 7.288, 11.437], [11.476, 2.439, 3.154], [7.16, 10.631, 2.917], [14.161, 3.306, 9.314], [8.45, 13.818, 12.288], [9.607, 9.418, 6.173], [7.358, 3.325, 12.698], [3.248, 2.174, 7.484], [4.42, 6.672, 9.065], [2.055, 9.677, 14.352], [4.095, 4.203, 10.879], [5.461, 9.326, 8.017]]}}, "structure_relaxed_by_dft": {"cubic_cell_side_angstrom": 14.876, "positions_angstrom": {"Sb": [[7.28, 12.307, 7.629], [5.593, 12.18, 4.655], [5.742, 10.68, 11.977], [0.779, 14.022, 9.009], [11.608, 12.856, 13.472], [4.417, 3.423, 3.616], [12.01, 10.338, 3.581], [1.036, 8.456, 3.474], [14.165, 11.677, 2.198], [12.214, 8.911, 14.127], [14.123, 6.437, 1.389], [0.363, 1.463, 7.257], [12.797, 5.143, 7.692], [11.913, 12.997, 5.446], [4.6, 10.156, 1.254], [1.38, 4.864, 2.639], [13.246, 9.161, 8.479], [1.924, 13.115, 12.581], [8.02, 0.224, 7.529], [5.286, 6.051, 13.294], [0.388, 2.257, 1.855], [9.178, 5.509, 7.12], [10.496, 14.856, 9.102], [4.454, 7.388, 2.108], [3.534, 14.179, 1.787], [2.253, 1.073, 3.715], [1.868, 2.157, 14.262], [6.195, 14.55, 2.982], [7.781, 12.566, 14.855], [8.567, 11.214, 9.984], [1.637, 4.705, 11.539], [8.371, 8.395, 4.101], [4.616, 12.807, 13.599], [8.691, 4.999, 10.98], [10.323, 14.757, 2.142], [1.943, 7.504, 10.475], [13.948, 10.466, 10.972], [8.295, 8.659, 8.54], [13.094, 14.256, 3.08], [5.791, 0.318, 12.377], [2.418, 10.619, 7.344], [2.384, 7.89, 5.81], [2.43, 4.999, 7.066], [13.636, 1.539, 12.667], [10.519, 8.382, 2.074], [5.103, 13.147, 9.313], [5.095, 5.129, 5.814], [8.929, 2.622, 4.447], [12.645, 5.363, 11.871], [10.778, 4.369, 0.845], [12.028, 6.257, 3.358], [9.915, 2.143, 14.024], [3.84, 8.532, 12.665], [6.073, 4.235, 1.31], [13.468, 8.244, 4.931], [5.088, 7.893, 4.872]], "Se": [[12.394, 0.418, 14.681], [8.005, 2.601, 1.884], [11.335, 2.811, 11.833], [6.167, 0.673, 9.453], [0.073, 7.23, 8.336], [11.427, 6.285, 9.667], [7.553, 10.188, 13.816], [10.226, 11.981, 0.714], [11.292, 10.24, 12.071], [13.693, 11.514, 14.493], [5.833, 1.518, 4.83], [1.052, 14.445, 14.648], [13.257, 4.323, 14.841], [10.759, 3.445, 7.052], [8.366, 5.186, 4.655]], "Te": [[2.5, 0.448, 10.859], [3.279, 13.527, 7.093], [13.409, 14.14, 11.027], [3.136, 11.383, 3.369], [0.258, 4.363, 5.182], [9.289, 13.85, 4.645], [0.675, 13.966, 5.017], [7.236, 4.097, 8.652], [14.463, 8.046, 12.448], [11.022, 12.083, 8.89], [2.203, 5.362, 14.265], [7.174, 6.948, 1.344], [12.177, 0.57, 6.927], [2.098, 10.773, 10.128], [4.569, 1.572, 0.246], [14.533, 11.122, 6.805], [10.545, 6.539, 13.404], [7.24, 7.37, 11.615], [11.483, 2.452, 3.123], [7.4, 10.833, 2.878], [14.2, 3.35, 9.343], [8.443, 14.091, 12.486], [9.747, 9.636, 6.272], [7.507, 3.398, 13.0], [3.129, 2.22, 7.588], [4.524, 6.773, 9.153], [2.175, 9.65, 14.636], [4.401, 4.318, 10.985], [5.563, 9.373, 8.037]]}}, "run_times": ["melt and quench on a learned NEP in LAMMPS, and an anneal on PET-MAD-S 1.6, 6 runs (100 atoms): 879 to 1,200 s each on 4 vCPUs (AMD EPYC, Intel Xeon).", "r²SCAN+rVV10 relaxation in VASP, 6 runs (100 atoms): 862 to 3,710 s each on 16 vCPUs (AMD EPYC, Intel Xeon).", "r²SCAN response to a field in VASP, with no result, 3 runs: 87 to 20,751 s each on 16 vCPUs (AMD EPYC).", "r²SCAN+rVV10 elastic constants in VASP, 6 runs (100 atoms): 989 to 1,546 s each on 16 vCPUs (AMD EPYC, Intel Xeon).", "HSE06 levels in VASP, 4 runs (100 atoms): 238 to 280 s each on 16 vCPUs (AMD EPYC).", "r²SCAN optical spectrum in VASP, 4 runs (100 atoms): 568 to 1,095 s each on 16 vCPUs (AMD EPYC).", "r²SCAN response to a field in VASP (100 atoms): 17,974 s on 16 vCPUs (AMD EPYC)."]}